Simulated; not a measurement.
{"formula": "Ca2PdCl8", "space_group": "C2/m", "property": "spin–orbit splittings at the band edges", "method": {"name": "r²SCAN with spin–orbit coupling", "program": "dft", "known_error": "In our tests on 11 semiconductors with no atom heavier than tellurium, r²SCAN's split-off energies were typically 5% under the measured ones (in Carrier and Wei, arXiv:cond-mat/0403409), while its gaps are usually too narrow, and its spin splittings have had only one test against measurement (Sakano et al., arXiv:1205.3005)."}, "notes": ["The bands, and so the gap, were made self-consistent with spin–orbit coupling, with no atom moved.", "The crystal has an inversion, which with time reversal keeps every level twofold, so no band's spins are split.", "Coordinates of k are in the reciprocal axes of the conventional cell.", "The remaining notes are on the crystal's structure and ground state.", "In our tests on compounds of Rh, Ir, Pd, Pt or Au with oxygen or a halogen, the gap in r²SCAN+rVV10 was typically 30 to 50% narrower than HSE06's, which may itself be too wide."], "values": {"r²SCAN_gap_without_the_coupling_eV": 1.33, "r²SCAN_gap_with_the_coupling_eV": 1.33, "valence_top_at": "near k = (0.08, 0, 0.15)", "conduction_bottom_at": "zone-boundary point k = (0.5, 0.5, −0.5)", "valence_spin_splitting_meV": 0, "valence_spin_splitting_coefficient_α_eV_Å": 0, "conduction_spin_splitting_meV": 0, "conduction_spin_splitting_coefficient_α_eV_Å": 0}, "structure": {"cell": {"a": 13.814, "b": 6.139, "c": 6.733, "beta": 92.08}, "sites": [["Ca", "4i", 0.1376, 0, 0.5468], ["Pd", "2a", 0, 0, 0], ["Cl", "4i", 0.1667, 0, 0.9509], ["Cl", "4i", 0.3151, 0, 0.4286], ["Cl", "8j", 0.0237, 0.2483, 0.2563]], "relaxed_in": "r²SCAN+rVV10", "starting_structure": "a calculated one from the Alexandria database"}, "ground_state": {"method": "r²SCAN+rVV10", "program": "dft", "energy_above_hull_meV_per_atom": 73, "magnetic_order": "none"}, "notes_on_the_results": {"notes": ["Without the coupling, neither edge is a threefold level that lies clear of the other bands, so no split-off energy is given."]}, "run_times": {"this_property": ["r²SCAN single point, 2 runs (11 atoms): 12 s (36 k-points) and 20 s (144 k-points) on 4 vCPUs (Intel Xeon).", "r²SCAN single point with band energies (11 atoms, 36 k-points, bands at 87 k-points): 7 s on 16 vCPUs (Intel Xeon).", "r²SCAN single point with band energies, 2 runs (11 atoms, 36 k-points): 17 s (bands at 33 k-points) and 17 s (bands at 15 k-points) on 4 vCPUs (Intel Xeon).", "r²SCAN+SOC single point with band energies (11 atoms, 36 k-points, with a search for the band edges over many further k-points): 29 s on 16 vCPUs (Intel Xeon).", "Together these used 14 vCPU-minutes."]}}